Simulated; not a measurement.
{"formula": "Mn2RhAu6", "space_group": "C2/m", "property": "Mössbauer parameters", "of": {"nucleus": "197Au"}, "method": {"name": "r²SCAN", "program": "dft", "known_error": "Those of linear gold(I) were 11 to 38% too small, and those of square-planar gold(III) up to 1.9 mm/s off, most of all where the measured one is near zero. These runs use the DFT code's usual PAW data, as the ground state did."}, "notes": ["The hyperfine field rests on the calculated magnetic order, leaves out its orbital and dipolar parts, which can be as large, and isn't given as a value. It has hardly been tested at this nucleus, and may be several times off.", "Spin–orbit coupling is left out, which can move the gradients at and beside Au. In our tests it moved some heavy elements' by next to nothing, and Bi's in Bi₂Se₃ by over half.", "The gradients are those of the magnetic state, whose order, uneven filling of the orbitals or slight distortion can give a site a gradient or an asymmetry that the structure's symmetry forbids.", "The remaining notes are on the crystal's structure and ground state.", "r²SCAN can give a metal moments that are too large, or that the real one lacks, and can choose the wrong order."], "values": {"sites": {"Au1": {"isomer_shift_mm_per_s": null, "quadrupole_splitting_mm_per_s": 1.04, "Vzz_1e21_V_per_m2": 9.48, "asymmetry": 0.46, "Vzz_axis": "along b", "contact_hyperfine_field_T": null}, "Au2": {"isomer_shift_mm_per_s": null, "quadrupole_splitting_mm_per_s": -0.75, "Vzz_1e21_V_per_m2": -7.04, "asymmetry": 0.21, "Vzz_axis": "at 81° to its shortest bond (to Mn)", "contact_hyperfine_field_T": null}, "Au3": {"isomer_shift_mm_per_s": null, "quadrupole_splitting_mm_per_s": 0.68, "Vzz_1e21_V_per_m2": 6.03, "asymmetry": 0.62, "Vzz_axis": "at 48° to its shortest bond (to Mn)", "contact_hyperfine_field_T": null}}}, "structure": {"cell": {"a": 12.483, "b": 3.905, "c": 6.446, "beta": 108.5}, "sites": [["Mn", "4i", 0.4467, 0, 0.6869], ["Rh", "2a", 0, 0, 0], ["Au", "4i", 0.1038, 0, 0.6631], ["Au", "4i", 0.216, 0, 0.3352], ["Au", "4i", 0.3367, 0, -0.0002]], "relaxed_in": "r²SCAN", "starting_structure": "a calculated one from the Alexandria database"}, "ground_state": {"method": "r²SCAN", "program": "dft", "energy_above_hull_meV_per_atom": 12, "magnetic_order": "antiferromagnetic"}, "notes_on_the_results": {"notes": ["The parameters are for atoms at rest. Velocities are for the γ ray of 77.3 keV. The splitting has the sign of eQVzz, for the ground level's tabulated quadrupole moment Q of +547 mb (Stone, IAEA, INDC(NDS)-0833, 2021). A site's number counts its element's sites in the structure's order.", "At Au1 the isomer shift comes out as +1.38 mm/s.", "At Au1 the calculation gives a contact hyperfine field of size 7.1 T.", "At Au2 the isomer shift comes out as +0.99 mm/s.", "At Au2 the calculation gives a contact hyperfine field of size 49.0 T.", "At Au3 the isomer shift comes out as +0.89 mm/s.", "At Au3 the calculation gives a contact hyperfine field of size 41.3 T.", "By Löwdin's projections in the DFT code, Au1's d orbitals hold 9.74 electrons, and dxy + dx²−y² − (dxz + dyz)/2 − dz² is 0.00, with z along the axis of Vzz; Au2's d orbitals hold 9.74 electrons, and dxy + dx²−y² − (dxz + dyz)/2 − dz² is 0.00, with z along the axis of Vzz; Au3's d orbitals hold 9.72 electrons, and dxy + dx²−y² − (dxz + dyz)/2 − dz² is 0.00, with z along the axis of Vzz. These counts move charge from anions to cations, so they compare only between sites with like neighbours, and to about 0.03 electron. A positive imbalance makes Vzz more positive, but uneven p orbitals, which aren't counted, often outweigh it.", "The isomer shift is against a source in Pt, from the density at the nucleus by a straight line that is fitted to the measured shifts of 12 sites. It misses those by nearly a fifth of their range, so the shift isn't given as a value."]}, "run_times": {"this_property": ["r²SCAN single point with electric field gradients (18 atoms, 735 k-points, spin-polarised): 2.0 min on 16 vCPUs (Intel Xeon).", "r²SCAN single point with electric field gradients on a coarser k-mesh as a check (18 atoms, 320 k-points, spin-polarised): 34 s on 16 vCPUs (Intel Xeon).", "r²SCAN single point (18 atoms, 320 k-points, spin-polarised): 82 s on 16 vCPUs (AMD EPYC).", "Together these used 63 vCPU-minutes."]}}